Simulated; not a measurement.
{"formula": "BaO", "space_group": "Fm-3m", "property": "the elastic constants, and the bulk, shear and Young's moduli", "method": {"name": "small strains, starting from the crystal as relaxed in optB86b-vdW", "program": "VASP 6.6.1", "run_in": "optB86b-vdW", "as_run": ["VASP strained the relaxed crystal, in optB86b-vdW."], "in_general": "The cell is strained slightly along each independent direction, its atoms are relaxed, and the elastic constants are read from the stresses, in the ground state's own method and magnetic order. The moduli are Hill's means for a dense polycrystal at 0 K. They say how a perfect crystal gives at first, and nothing of when it yields or breaks. Our DFT code, VASP or ABINIT gives the forces and stresses, and our own scripts fit the constants to them. Outside our DFT code they also relax the atoms, and they correct VASP's stress for its cutoff."}, "notes": ["VASP strained the relaxed crystal, in optB86b-vdW."], "structure": {"cell": {"a": 5.521}, "sites": [["Ba", "4a", 0, 0, 0], ["O", "4b", 0.5, 0.5, 0.5]], "relaxed_in": "optB86b-vdW", "starting_structure": "a measured one from the Crystallography Open Database"}, "values": {"bulk_modulus_in_GPa": 76, "shear_modulus_in_GPa": 38, "Young's_modulus_in_GPa": 98}, "notes_on_the_results": {"notes": ["Elastic constants in GPa (atoms relaxed under strains of about 1%): C₁₁ = 136, C₁₂ = 46.4, C₄₄ = 33.9.", "A polycrystal, by Hill's mean: bulk modulus 76.2 GPa, shear modulus 37.9 GPa, Young's modulus 97.6 GPa, Poisson's ratio 0.29."]}, "run_times": {"this_calculation": ["The learned potential PET-OMat, finite-difference Hessian to precondition DFT's relaxation, 2 runs (2 atoms): 1 s each on 4 vCPUs (AMD EPYC).", "VASP, optB86b-vdW relaxation in a fixed cell for the elastic constants, 2 runs (2 atoms, 432 k-points, 1 step): 17 to 26 s each on 16 vCPUs.", "Together these used 12 vCPU-minutes."]}}